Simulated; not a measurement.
{"formula": "CaSi6N8", "space_group": "Imm2", "property": "relaxed structure and formation energy", "method": {"name": "r²SCAN", "program": "dft", "known_error": "On compounds other than oxides and halides in our tests, it missed measured formation enthalpies by 0.06 eV per atom and volumes by 1.6% on average. Its competing phases and elements may have used any of our builds. Put on one zero, their energies agreed within 0.13 meV per atom in nine of ten, but about one magnetic run in fifty ended in another state."}, "notes": ["A learned potential took the relaxation's first steps, and DFT finished it. No distortion of lower symmetry was looked for, except any that an order of spins or orbitals brings, so the crystal may be unstable against one.", "The hull is built from a list of measured and predicted phases of these elements, in the same method. Most of those were relaxed by a learned potential and then loosely by DFT, which in a few left the potential's cell as it was.", "A label such as Si1 counts that element's sites, in the structure's order.", "The formation energy is relative to fcc Ca, diamond Si and N₂ molecules.", "Our list of phases has no other structure of this formula, so none was compared.", "The gap in r²SCAN is typically 20 to 30% too narrow, by our tests."], "structure": {"cell": {"a": 7.905, "b": 9.228, "c": 4.811}, "sites": [["Ca", "2a", 0, 0, 0], ["Si", "4d", 0, 0.3723, 0.4397], ["Si", "8e", 0.2025, 0.3386, 0.9307], ["N", "4c", 0.2112, 0, 0.3553], ["N", "4d", 0, 0.3154, 0.7854], ["N", "8e", 0.1803, 0.3016, 0.2839]], "relaxed_in": "r²SCAN", "before_relaxation": {"source": "a guess, made by putting other elements into another crystal's structure, and relaxing or resizing it with learned potentials", "space_group": "Imm2", "cell": {"a": 7.911, "b": 9.217, "c": 4.806}, "sites": [["Ca", "2a", 0, 0, 0], ["Si", "4d", 0, 0.3717, 0.4525], ["Si", "8e", 0.2024, 0.3386, 0.9433], ["N", "4c", 0.2112, 0, 0.3685], ["N", "4d", 0, 0.3142, 0.7984], ["N", "8e", 0.1807, 0.3021, 0.2969]]}}, "values": {"formation_energy_eV_per_atom": -1.26, "energy_above_hull_meV_per_atom": 43, "cohesive_energy_eV_per_atom": 5.82, "band_gap_eV": 3.7, "gap_is_direct": false, "least_direct_gap_eV": 4.07, "density_g_per_cm3": 3.03, "volume_Å3_per_atom": 11.7, "magnetic_order": "none", "dimensions_of_bonding": 3, "is_polar": true, "nearest_neighbours_Å": {"Si–N": 1.68, "Ca–N": 2.39}, "neighbours": {"Ca": "8 N (2 at 2.39, 2 at 3.09 and 4 at 3.29 Å, the nearest two 89° apart) [4 more N at 3.41 Å]", "Si1": "3 N at 1.74 Å and 1 Si at 2.36 Å [SiN₃, with angles of 107 and 110°]", "Si2": "4 N (1 at 1.68, 2 at 1.74 and 1 at 1.76 Å) [SiN₄ tetrahedron, angles 103 to 115°]", "N1": "2 Si at 1.68 Å (125° apart) and 1 Ca at 2.39 Å", "N2": "3 Si (1 at 1.74 and 2 at 1.76 Å) and 1 Ca at 3.09 Å", "N3": "3 Si at 1.74 Å and 1 Ca at 3.29 Å"}, "shortest_distances_of_other_pairs_Å": {"Ca–Si": 3.47}, "lowest_mixture_of_other_formulas": [{"formula": "Ca2Si5N8", "space_group": "Cc", "share_of_atoms": 0.5, "formation_energy_eV_per_atom": -1.41, "structure_is_from": "the Materials Project"}, {"formula": "Si3N4", "space_group": "P6_3/m", "share_of_atoms": 0.467, "formation_energy_eV_per_atom": -1.283, "structure_is_from": "the Materials Project"}, {"formula": "Si", "share_of_atoms": 0.033}], "energy_above_that_mixture_meV_per_atom": 43}, "notes_on_the_results": {"notes": ["Through its 8 N, Ca shares edges with 4 Si, and corners with 14 Si. Through its 3 N, Si1 shares corners with 3 Ca and 6 Si (Si–N–Si 110 to 123°). Through its 4 N, Si2 shares an edge with 1 Ca, and corners with 2 Ca and 7 Si (Si–N–Si 110 to 131°).", "The relaxed crystal is itself among the listed phases, one built by analogy with a form of SrSi₆N₈.", "No moments survive from a start with parallel spins.", "The band gap is indirect, from the zone-boundary point k = (0.5, 0, 0.5) to the zone-boundary point k = (0, 1, 0). The least direct gap lies at a point near k = (0.61, 0, 0). Here k is in the reciprocal axes of the conventional cell."]}, "run_times": {"relaxation_and_ground_state": ["The learned potential PET-MAD, first guess at the structure, which DFT may not use (15 atoms): 13 s on 4 vCPUs (AMD EPYC).", "r²SCAN single point, 2 runs (15 atoms): 16 s (72 k-points, spin-polarised) and 16 s (256 k-points) on 4 vCPUs (AMD EPYC).", "r²SCAN relaxation (15 atoms, 72 k-points, 7 steps): 15 s on 4 vCPUs (AMD EPYC).", "r²SCAN single point with band energies (15 atoms, 72 k-points, bands at 76 k-points): 9 s on 16 vCPUs (AMD EPYC).", "r²SCAN single point with band energies (15 atoms, 72 k-points, bands at 16 k-points): 9 s on 4 vCPUs (AMD EPYC).", "Together these used 7.0 vCPU-minutes."]}}